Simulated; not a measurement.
{"formula": "CuMn3Cr8Se16", "space_group": "R3m", "property": "relaxed structure and formation energy", "method": {"name": "r²SCAN", "program": "dft", "known_error": "On magnetic metals in our tests, it missed measured formation enthalpies by 0.08 eV per atom and volumes by 2% on average. Its competing phases and elements may have used any of our builds. Put on one zero, their energies agreed within 0.13 meV per atom in nine of ten, but about one magnetic run in fifty ended in another state."}, "notes": ["A learned potential took the relaxation's first steps, and DFT finished it. No distortion of lower symmetry was looked for, except any that an order of spins or orbitals brings, so the crystal may be unstable against one.", "The hull is built from a list of measured and predicted phases of these elements, in the same method. Most of those were relaxed by a learned potential and then loosely by DFT, which in a few left the potential's cell as it was.", "In our tests the cohesive energies of 22 transition metals missed by 0.4 eV per atom on average, and a compound carries its elements' errors in proportion.", "The states at the Fermi level are averaged over about 0.1 eV.", "A label such as Mn1 counts that element's sites, in the structure's order.", "Our list of phases has no other structure of this formula, so none was compared.", "Without a U, r²SCAN can turn an insulating sulfide or selenide with moments into a metal, as r²SCAN did GaV₄S₈ in our tests, though most such metals had no gap in HSE06 either.", "r²SCAN can give a metal moments that are too large, or that the real one lacks, and can choose the wrong order."], "caution": "Some of these results are doubtful; see the notes after them.", "values": {"formation_energy_eV_per_atom": -0.852, "energy_above_hull_meV_per_atom": 0, "cohesive_energy_eV_per_atom": 3.78, "band_gap_eV": 0.0, "states_at_fermi_level_per_eV_per_atom": 0.17, "unenhanced_sommerfeld_coefficient_mJ_per_K2_per_mol_of_atoms": 0.4, "density_g_per_cm3": 5.34, "volume_Å3_per_atom": 21.18, "magnetic_order": "ferromagnetic", "kind_of_order_is_decided_in_this_method": true, "net_moment_μB_per_formula_unit": 38.0, "dimensions_of_bonding": 3, "is_polar": true, "nearest_neighbours_Å": {"Cu–Se": 2.42, "Mn–Se": 2.47, "Cr–Se": 2.53}, "neighbours": {"Cu": "4 Se (1 at 2.42 and 3 at 2.43 Å) [CuSe₄ tetrahedron]", "Mn1, Mn2 and Mn3": "4 Se at 2.47 to 2.50 Å [MnSe₄ tetrahedron]", "Cr1, Cr2, Cr3 and Cr4": "6 Se at 2.53 to 2.57 Å [CrSe₆ octahedron, angles 84 to 95°]", "Se1, Se2, Se3, Se5, Se6 and Se8": "1 Mn at 2.47 to 2.50 Å and 3 Cr at 2.54 to 2.57 Å", "Se4 and Se7": "1 Cu at 2.42 to 2.43 Å and 3 Cr at 2.53 to 2.54 Å"}, "shortest_distances_of_other_pairs_Å": {"Cr–Cr": 3.64}, "lowest_mixture_of_other_formulas": [{"formula": "MnCr2Se4", "space_group": "Fd-3m", "share_of_atoms": 0.667, "formation_energy_eV_per_atom": -0.9, "structure_is_by_analogy": true}, {"formula": "Cu3MnCr8Se16", "space_group": "R3m", "share_of_atoms": 0.333, "formation_energy_eV_per_atom": -0.755, "structure_is_by_analogy": true}], "energy_above_that_mixture_meV_per_atom": 0}, "structure": {"cell": {"a": 7.49, "c": 36.616}, "sites": [["Cu", "3a", 0, 0, 0.0001], ["Mn", "3a", 0, 0, 0.1249], ["Mn", "3a", 0, 0, 0.4996], ["Mn", "3a", 0, 0, 0.6246], ["Cr", "3a", 0, 0, 0.3139], ["Cr", "3a", 0, 0, 0.812], ["Cr", "9b", 0.1654, 0.8346, 0.3944], ["Cr", "9b", 0.1654, 0.8346, 0.8967], ["Se", "3a", 0, 0, 0.1931], ["Se", "3a", 0, 0, 0.4316], ["Se", "3a", 0, 0, 0.6921], ["Se", "3a", 0, 0, 0.934], ["Se", "9b", 0.1526, 0.8474, 0.2696], ["Se", "9b", 0.1529, 0.8471, 0.7684], ["Se", "9b", 0.1767, 0.8233, 0.0218], ["Se", "9b", 0.1807, 0.8193, 0.5227]], "relaxed_in": "r²SCAN", "before_relaxation": {"source": "a guess, made by putting other elements into another crystal's structure, and relaxing or resizing it with learned potentials", "space_group": "R3m", "cell": {"a": 7.501, "c": 36.645}, "sites": [["Cu", "3a", 0, 0, 0], ["Mn", "3a", 0, 0, 0.1248], ["Mn", "3a", 0, 0, 0.4998], ["Mn", "3a", 0, 0, 0.6246], ["Cr", "3a", 0, 0, 0.3139], ["Cr", "3a", 0, 0, 0.8117], ["Cr", "9b", 0.1652, 0.8348, 0.3946], ["Cr", "9b", 0.1655, 0.8345, 0.8964], ["Se", "3a", 0, 0, 0.1929], ["Se", "3a", 0, 0, 0.4318], ["Se", "3a", 0, 0, 0.6922], ["Se", "3a", 0, 0, 0.9337], ["Se", "9b", 0.1524, 0.8476, 0.2695], ["Se", "9b", 0.153, 0.847, 0.7684], ["Se", "9b", 0.1768, 0.8232, 0.0219], ["Se", "9b", 0.1808, 0.8192, 0.5225]]}}, "notes_on_the_results": {"notes": ["Through its 4 Se, Cu shares corners with 12 Cr. Through its 4 Se, each Mn shares corners with 12 Cr. Through its 6 Se, each Cr shares edges with 6 Cr, and corners with 0 to 3 Cu and 3 to 6 Mn.", "The formation energy is relative to fcc Cu, antiferromagnetic δ-Mn (lower in r²SCAN than its usual form), antiferromagnetic bcc Cr and trigonal Se.", "The relaxed crystal is itself among the listed phases, one built by analogy with a form of CuMn₃Cr₈S₁₆.", "The Mn ions lie on a symmetry axis and, by a rough count from the net moment, may have their d level partly filled, and no run started from a Jahn–Teller distortion that alternates from ion to ion. So r²SCAN could have missed a gap that needs such a distortion, or an order of the orbitals or charges.", "Its Fermi level lies about 0.3 eV below a gap of about 0.5 eV, with 1 hole between them for every 28 atoms."]}, "run_times": {"relaxation_and_ground_state": ["The learned potential PET-OMat, first guess at the structure, which DFT may not use (28 atoms): 9 s on 4 vCPUs (AMD EPYC).", "r²SCAN single point (28 atoms, 25 k-points, spin-polarised): 57 s on 4 vCPUs (AMD EPYC).", "r²SCAN single point, 55 runs (spin-polarised): from 17 s (28 atoms, 108 k-points, light settings) to 2.4 min (56 atoms, 54 k-points, light settings) on 16 vCPUs (AMD EPYC), summing to 45 min.", "r²SCAN relaxation, 2 runs (28 atoms, 64 k-points, spin-polarised, 5 steps): 51 to 58 s each on 16 vCPUs (AMD EPYC).", "r²SCAN single point with band energies, 2 runs (28 atoms, 196 k-points, spin-polarised): 85 s (bands at 7 k-points) and 2.3 min (bands at 48 k-points) on 16 vCPUs (AMD EPYC).", "Together these used 14 vCPU-hours."]}}